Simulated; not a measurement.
{"formula": "Ca3MgCu3", "space_group": "Cmcm", "property": "relaxed structure and formation energy", "method": {"name": "r²SCAN", "program": "dft", "known_error": "On alloys and other crystals with few anions or none in our tests, it missed measured formation enthalpies by 0.05 eV per atom and volumes by 1.5% on average. Its competing phases and elements may have used any of our builds. Put on one zero, their energies agreed within 0.13 meV per atom in nine of ten, but about one magnetic run in fifty ended in another state."}, "notes": ["A learned potential took the relaxation's first steps, and DFT finished it. No distortion of lower symmetry was looked for, except any that an order of spins or orbitals brings, so the crystal may be unstable against one.", "The hull is built from a list of measured and predicted phases of these elements, in the same method. Most of those were relaxed by a learned potential and then loosely by DFT, which in a few left the potential's cell as it was.", "In our tests the cohesive energies of 22 transition metals missed by 0.4 eV per atom on average, and a compound carries its elements' errors in proportion.", "The states at the Fermi level are averaged over about 0.1 eV.", "A label such as Ca1 counts that element's sites, in the structure's order.", "The formation energy is relative to fcc Ca, hcp Mg and fcc Cu.", "Our list of phases has no other structure of this formula, so none was compared."], "structure": {"cell": {"a": 4.284, "b": 10.739, "c": 14.099}, "sites": [["Ca", "4c", 0, 0.0084, 0.25], ["Ca", "8f", 0, 0.2926, 0.1061], ["Mg", "4a", 0, 0, 0], ["Cu", "4c", 0, 0.7026, 0.25], ["Cu", "8f", 0, 0.4134, 0.5998]], "relaxed_in": "r²SCAN", "before_relaxation": {"source": "a calculated one from the Alexandria database", "space_group": "Cmcm", "cell": {"a": 4.183, "b": 10.942, "c": 14.392}, "sites": [["Ca", "4c", 0, 0.013, 0.25], ["Ca", "8f", 0, 0.2947, 0.1059], ["Mg", "4a", 0, 0, 0], ["Cu", "4c", 0, 0.7125, 0.25], ["Cu", "8f", 0, 0.41, 0.6008]]}}, "values": {"formation_energy_eV_per_atom": -0.096, "energy_above_hull_meV_per_atom": 18, "cohesive_energy_eV_per_atom": 2.9, "band_gap_eV": 0.0, "states_at_fermi_level_per_eV_per_atom": 0.56, "unenhanced_sommerfeld_coefficient_mJ_per_K2_per_mol_of_atoms": 1.31, "density_g_per_cm3": 3.43, "volume_Å3_per_atom": 23.16, "magnetic_order": "none", "dimensions_of_bonding": 3, "is_polar": false, "nearest_neighbours_Å": {"Cu–Cu": 2.46, "Mg–Cu": 2.73, "Ca–Cu": 2.99}, "neighbours": {"Ca1": "7 Cu (2 at 2.99, 4 at 3.13 and 1 at 3.28 Å), 2 Mg at 3.53 Å and 6 Ca (2 at 3.67 and 4 at 3.75 Å)", "Ca2": "6 Cu at 3.08 to 3.18 Å, 3 Mg (2 at 3.43 and 1 at 3.48 Å) and 5 Ca (1 at 3.67, 2 at 3.75 and 2 at 3.79 Å)", "Mg": "4 Cu at 2.73 Å and 8 Ca (4 at 3.43, 2 at 3.48 and 2 at 3.53 Å) [distorted icosahedron]", "Cu1": "2 Cu at 2.46 Å (119° apart) and 7 Ca (2 at 2.99, 4 at 3.10 and 1 at 3.28 Å)", "Cu2": "1 Cu at 2.46 Å, 2 Mg at 2.73 Å and 6 Ca at 3.08 to 3.18 Å"}, "lowest_mixture_of_other_formulas": [{"formula": "CaCu", "space_group": "P2_1/m", "share_of_atoms": 0.679, "formation_energy_eV_per_atom": -0.108, "structure_is_from": "the Materials Project"}, {"formula": "CaMg2", "space_group": "P6_3/mmc", "share_of_atoms": 0.214, "formation_energy_eV_per_atom": -0.131, "structure_is_from": "the Materials Project"}, {"formula": "CaCu5", "space_group": "P6/mmm", "share_of_atoms": 0.107, "formation_energy_eV_per_atom": -0.115, "structure_is_from": "the Materials Project"}], "energy_above_that_mixture_meV_per_atom": 18}, "notes_on_the_results": {"notes": ["The relaxed crystal is itself among the listed phases, one from Alexandria.", "No lower state came from starting with parallel or opposed spins."]}, "run_times": {"relaxation_and_ground_state": ["The learned potential PET-MAD, first guess at the structure, which DFT may not use (14 atoms): 10 s on 4 vCPUs (AMD EPYC).", "r²SCAN single point, 2 runs (14 atoms): 15 s (120 k-points, light settings) and 39 s (40 k-points, spin-polarised) on 4 vCPUs (AMD EPYC).", "r²SCAN single point, 9 runs: from 11 s (14 atoms, 288 k-points) to 32 s (28 atoms, 60 k-points, spin-polarised, light settings) on 16 vCPUs (AMD EPYC), summing to 2.7 min.", "r²SCAN relaxation (14 atoms, 180 k-points, 5 steps): 19 s on 16 vCPUs (AMD EPYC).", "r²SCAN single point with band energies (14 atoms, 180 k-points, bands at 150 k-points): 15 s on 16 vCPUs (AMD EPYC).", "Together these used 57 vCPU-minutes."]}}